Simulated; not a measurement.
{"formula": "BaBi2S4", "space_group": "P-6", "property": "relaxed structure and formation energy", "method": {"name": "r²SCAN+rVV10", "program": "dft"}, "notes": ["A learned potential took the relaxation's first steps, and DFT finished it. No distortion of lower symmetry was looked for, except any that an order of spins or orbitals brings, so the crystal may be unstable against one.", "The values with spin–orbit coupling rest on a further run, with no atom moved. All the others leave it out. In our tests on four compounds of Pb, formation energies lay 0.12 eV per atom below measured enthalpies on average without the coupling, and 0.03 below with it.", "The hull is built from a list of measured and predicted phases of these elements, in the same method. Most of those were relaxed by a learned potential and then loosely by DFT, which in a few left the potential's cell as it was.", "Without spin–orbit coupling, which lowers free atoms of Tl, Pb, Bi and Po, the cohesive energy is too high.", "A label such as Ba1 counts that element's sites, in the structure's order.", "The formation energy is relative to bcc Ba, rhombohedral Bi and orthorhombic S₈.", "Our list of phases has no other structure of this formula, so none was compared.", "The relaxed crystal is itself among the listed phases, one from the Materials Project.", "Without spin–orbit coupling, the gap in r²SCAN+rVV10 of a compound of Pb, Bi or Po can be far wider than the real one, as it is in PbTe and Bi₂Te₃.", "With spin–orbit coupling a gap in r²SCAN+rVV10 is usually too narrow, so it needn't be nearer the real one than the gap without."], "caution": "Some of these results are doubtful; see the notes after them.", "structure": {"cell": {"a": 21.757, "c": 4.137}, "sites": [["Ba", "1a", 0, 0, 0], ["Ba", "1c", "1/3", "2/3", 0], ["Ba", "1f", "2/3", "1/3", 0.5], ["Ba", "3j", 0.0965, 0.2524, 0], ["Ba", "3k", 0.5121, 0.4272, 0.5], ["Bi", "3j", 0.1341, 0.4757, 0], ["Bi", "3j", 0.3017, 0.2924, 0], ["Bi", "3j", 0.4494, 0.2264, 0], ["Bi", "3k", 0.1371, 0.6716, 0.5], ["Bi", "3k", 0.2174, 0.1053, 0.5], ["Bi", "3k", 0.3672, 0.0411, 0.5], ["S", "3j", 0.0308, 0.5999, 0], ["S", "3j", 0.1694, 0.1514, 0], ["S", "3j", 0.2291, 0.7336, 0], ["S", "3j", 0.2904, 0.0649, 0], ["S", "3j", 0.4397, 0.0178, 0], ["S", "3j", 0.56, 0.3491, 0], ["S", "3k", 0.0178, 0.1246, 0.5], ["S", "3k", 0.0883, 0.7702, 0.5], ["S", "3k", 0.0988, 0.3715, 0.5], ["S", "3k", 0.1912, 0.578, 0.5], ["S", "3k", 0.3754, 0.2653, 0.5], ["S", "3k", 0.4985, 0.1824, 0.5]], "relaxed_in": "r²SCAN+rVV10", "before_relaxation": {"source": "a calculated one from the Materials Project", "space_group": "P-6", "cell": {"a": 21.941, "c": 4.155}, "sites": [["Ba", "1a", 0, 0, 0], ["Ba", "1c", "1/3", "2/3", 0], ["Ba", "1f", "2/3", "1/3", 0.5], ["Ba", "3j", 0.0966, 0.2521, 0], ["Ba", "3k", 0.5125, 0.4282, 0.5], ["Bi", "3j", 0.1344, 0.4749, 0], ["Bi", "3j", 0.3022, 0.2933, 0], ["Bi", "3j", 0.4484, 0.2268, 0], ["Bi", "3k", 0.137, 0.6713, 0.5], ["Bi", "3k", 0.2184, 0.1057, 0.5], ["Bi", "3k", 0.3665, 0.0406, 0.5], ["S", "3j", 0.0316, 0.6005, 0], ["S", "3j", 0.1717, 0.1523, 0], ["S", "3j", 0.2288, 0.7331, 0], ["S", "3j", 0.2909, 0.0651, 0], ["S", "3j", 0.438, 0.0165, 0], ["S", "3j", 0.5592, 0.3485, 0], ["S", "3k", 0.0165, 0.1242, 0.5], ["S", "3k", 0.0883, 0.7691, 0.5], ["S", "3k", 0.0985, 0.3711, 0.5], ["S", "3k", 0.1894, 0.5765, 0.5], ["S", "3k", 0.3751, 0.2663, 0.5], ["S", "3k", 0.4959, 0.1817, 0.5]]}}, "values": {"formation_energy_eV_per_atom": -1.084, "energy_above_hull_meV_per_atom": 0, "cohesive_energy_eV_per_atom": 3.89, "band_gap_eV": 1.51, "gap_is_direct": false, "least_direct_gap_eV": 1.53, "density_g_per_cm3": 6.02, "volume_Å3_per_atom": 26.92, "magnetic_order": "none", "formation_energy_with_spin_orbit_eV_per_atom": -0.991, "band_gap_with_spin_orbit_eV": 1.01, "least_direct_gap_with_spin_orbit_eV": 1.02, "dimensions_of_bonding": 3, "is_polar": false, "nearest_neighbours_Å": {"Bi–S": 2.55, "Ba–S": 3.17}, "neighbours": {"Ba1, Ba2 and Ba3": "9 S at 3.25 to 3.51 Å", "Ba4": "8 S at 3.19 to 3.30 Å", "Ba5": "8 S at 3.17 to 3.28 Å", "Bi1, Bi2, Bi4 and Bi6": "6 S at 2.69 to 2.98 Å [BiS₆ octahedron, uneven bonds, angles 81 to 106°]", "Bi3 and Bi5": "5 S at 2.55 to 3.00 Å [1 more S at 3.46 to 3.49 Å]", "S1, S2, S5, S8, S9 and S10": "3 Bi at 2.69 to 2.98 Å and 2 Ba at 3.23 to 3.51 Å", "S3": "3 Bi (1 at 2.69 and 2 at 2.72 Å) and 1 Ba at 3.25 Å", "S4 and S11": "4 Bi at 2.85 to 3.00 Å and 1 Ba at 3.26 to 3.28 Å", "S6 and S7": "1 Bi at 2.55 Å and 4 Ba at 3.17 to 3.28 Å", "S12": "3 Bi (2 at 2.71 and 1 at 2.97 Å) and 2 Ba at 3.25 and 3.49 Å"}, "lowest_mixture_of_other_formulas": [{"formula": "Bi2S3", "space_group": "Pnma", "share_of_atoms": 0.714, "formation_energy_eV_per_atom": -0.454, "structure_is_from": "the Materials Project"}, {"formula": "BaS", "space_group": "Fm-3m", "share_of_atoms": 0.286, "formation_energy_eV_per_atom": -2.448, "structure_is_from": "the Materials Project"}], "energy_above_that_mixture_meV_per_atom": -60}, "notes_on_the_results": {"notes": ["Through their 9 S, Ba1 and Ba3 each share faces with 5 Ba, edges with 6 Bi, and corners with 6 Ba and 3 Bi. Through its 9 S, Ba2 shares faces with 2 Ba and 3 Bi, edges with 6 Bi, and corners with 6 Bi. Through their 8 S, Ba4 and Ba5 each share faces with 3 Ba and 1 Bi, edges with 5 Bi, and corners with 2 Ba and 8 Bi. Through its 5 to 6 S, each Bi shares a face with 0 to 1 Ba, edges with 1 to 4 Ba and 3 to 5 Bi, and corners with 2 to 6 Ba and 4 Bi (Bi–S–Bi 91 to 176°).", "No moments survive from a start with parallel spins.", "The band gap is indirect, from a point near k = (0, 0, 0.37) to M. The least direct gap lies at M. Here k is in the reciprocal axes of the conventional cell.", "Its band edges weren't searched for again with spin–orbit coupling, so its gap with that may be too wide."], "on_the_method": {"known_error": "On compounds with a large volume per atom in our tests, it missed measured formation enthalpies by 0.06 eV per atom and volumes by 1.7% on average. Its competing phases and elements may have used any of our builds. Put on one zero, their energies agreed within 0.13 meV per atom in nine of ten, but about one magnetic run in fifty ended in another state."}}, "run_times": {"relaxation_and_ground_state": ["The learned potential PET-MAD, first guess at the structure, which DFT may not use (63 atoms): 17 s on 4 vCPUs (Intel Xeon).", "r²SCAN+rVV10 single point, 3 runs (63 atoms): from 54 s (5 k-points) to 2.5 min (36 k-points) on 4 vCPUs, summing to 5.7 min.", "r²SCAN+rVV10 relaxation (63 atoms, 24 k-points, 6 steps): 78 s on 16 vCPUs (AMD EPYC).", "r²SCAN+rVV10 single point with band energies, 2 runs (63 atoms, 24 k-points): 56 s (bands at 21 k-points) and 67 s (bands at 14 k-points) on 16 vCPUs (AMD EPYC).", "r²SCAN+rVV10+SOC single point with band energies (63 atoms, 5 k-points, bands at 8 k-points): 7 s on one H100 GPU.", "Together these used 78 vCPU-minutes and 7 s of an H100."]}}